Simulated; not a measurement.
{"formula": "Mg2WMoN4", "space_group": "P-6m2", "property": "spin–orbit splittings at the band edges", "method": {"name": "r²SCAN with spin–orbit coupling", "program": "dft", "known_error": "In our tests on 11 semiconductors with no atom heavier than tellurium, r²SCAN's split-off energies were typically 5% under the measured ones (in Carrier and Wei, arXiv:cond-mat/0403409), while its gaps are usually too narrow, and its spin splittings have had only one test against measurement (Sakano et al., arXiv:1205.3005)."}, "notes": ["The bands, and so the gap, were made self-consistent with spin–orbit coupling, with no atom moved."], "structure": {"cell": {"a": 2.909, "c": 10.546}, "sites": [["Mg", "2g", 0, 0, 0.2505], ["W", "1c", "1/3", "2/3", 0], ["Mo", "1f", "2/3", "1/3", 0.5], ["N", "2h", "1/3", "2/3", 0.3777], ["N", "2i", "2/3", "1/3", 0.1231]], "relaxed_in": "r²SCAN", "starting_structure": "a calculated one from the Open Quantum Materials Database"}, "values": {"r²SCAN_gap_without_the_coupling_eV": 0.68, "r²SCAN_gap_with_the_coupling_eV": 0.68, "valence_top_at": "Γ", "conduction_bottom_at": "K", "valence_spin_splitting_meV": 0, "valence_spin_splitting_coefficient_α_eV_Å": "under 0.05", "conduction_spin_splitting_meV": 1}, "ground_state": {"method": "r²SCAN", "program": "dft", "energy_above_hull_meV_per_atom": 0, "magnetic_order": "none"}, "notes_on_the_results": {"notes": ["Without the coupling, neither edge is a threefold level that lies clear of the other bands, so no split-off energy is given.", "Spins at the valence edge: the band's two branches lie within 1 meV of each other. Near Γ they have no splitting that is linear in k, or one with a coefficient under 0.05 eV Å.", "Spins at the conduction edge: the band's two branches lie 1.3 meV apart. The edge is a valley away from the k-points at which time reversal makes them meet, so it has no linear coefficient.", "The remaining notes are on the crystal's structure and ground state.", "At its size, the gap in r²SCAN is typically 20 to 40% too narrow, by our tests, and can be under half the real one."]}, "run_times": {"this_property": ["r²SCAN+SOC single point with band energies (8 atoms, 243 k-points, with a search for the band edges over many further k-points): 9 s on 16 vCPUs (AMD EPYC)."]}}